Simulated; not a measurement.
{"formula": "AgCuZnSnTe4", "space_group": "I-4", "property": "surface energy and work function", "of": {"face": "(0 0 1)", "terminations": ["half a plane of Te, with AgCu at 1.48 Å beneath it as cut", "half a plane of Te, with ZnSn at 1.62 Å beneath it as cut"]}, "method": {"name": "r²SCAN+rVV10 on a slab", "program": "dft", "known_error": "In our r²SCAN tests, work functions were 0.2 eV too low on average and up to 0.7 (37 faces of 16 crystals), and five elements' mean surface energies within 21% of measurement; compounds' are untested."}, "notes": ["The surface stress is rough: in our test on one face of a metal, it went from 0.8 to 1.9 N/m with the mesh and the thickness.", "The cut leaves half of one plane on each side, and a face that ends in a whole plane can have very different values.", "The cut breaks 2.6 Ag–Te (2.75 Å), 2.6 Cu–Te (2.55 Å), 2.6 Sn–Te (2.80 Å) and 2.6 Zn–Te (2.66 Å) bonds per nm², for the two new faces together.", "The slab's two sides differ, so its energy and stress are their means, and any pair of numbers is in the order of the terminations.", "The slab is bare and stoichiometric. A learned potential (PET-OMat) chose its cut and starting positions, from which r²SCAN+rVV10 relaxed it, with its middle held. A reconstruction may have been missed, and no other thickness was tried.", "The values leave out spin–orbit coupling.", "The remaining notes are on the crystal's structure and ground state.", "r²SCAN+rVV10 puts Cu's and Ag's filled d levels too high, so such a compound's gap is typically 0.6 to 1.1 eV too narrow, and can close."], "caution": "Some of these results are doubtful; see the notes after them.", "values": {"mean_surface_energy_J_per_m2": 0.59, "work_function_eV": [5.12, 4.8], "mean_tensile_surface_stress_averaged_over_directions_N_per_m": 0.3, "outer_atoms_move_out_from_slab_middle_A": [{"Te": 0.27}, {"Te": 0.08}]}, "structure": {"cell": {"a": 6.198, "c": 12.423}, "sites": [["Ag", "2a", 0, 0, 0], ["Cu", "2b", 0, 0, 0.5], ["Zn", "2c", 0, 0.5, 0.25], ["Sn", "2d", 0, 0.5, 0.75], ["Te", "8g", 0.2263, 0.2468, 0.3807]], "relaxed_in": "r²SCAN+rVV10", "starting_structure": "a calculated one from the Open Quantum Materials Database", "slab": {"atoms": 48, "thickness_A": 18.6, "surface_cell": {"a": 6.2, "b": 12.4, "gamma": 90.0}}}, "ground_state": {"method": "r²SCAN+rVV10", "program": "dft", "energy_above_hull_meV_per_atom": 26, "magnetic_order": "none"}, "notes_on_the_results": {"notes": ["Relaxing forms new Te–Te bonds of 2.84 Å.", "It moves Sn atoms by up to 1.6 Å, so the values are of a face that has rearranged, and may no longer end as it was cut.", "The slab has a gap of 0.15 eV, at whose middle the Fermi level is taken.", "Another cut of this face gives 0.58 J/m², as the mean of its two sides.", "Another cut of this face gives 0.54 J/m², as the mean of its two sides."]}, "run_times": {"this_property": ["The learned potential PET-OMat, first guess at the structure, which DFT may not use (8 atoms): 16 s on 4 vCPUs (Intel Xeon).", "The learned potential PET-OMat, screening and relaxations of candidate slabs, 3 runs (at most 112 atoms): from 57 s (1 face) to 3.9 min (14 faces) on 16 vCPUs (Intel Xeon), summing to 5.9 min.", "r²SCAN+rVV10 relaxation in a fixed cell, 6 runs (cell with vacuum): from 98 s (24 atoms, 25 k-points, 5 steps) to 8.6 min (48 atoms, 20 k-points, 12 steps) on 16 vCPUs (AMD EPYC), summing to 27 min.", "r²SCAN+rVV10 single point, 11 runs: from 68 s (8 atoms, 864 k-points) to 4.9 min (48 atoms, 45 k-points, cell with vacuum) on 16 vCPUs (AMD EPYC), summing to 27 min.", "r²SCAN+rVV10 single point with band energies, 4 runs (cell with vacuum): from 3.2 min (24 atoms, 72 k-points, bands at 20 k-points) to 4.8 min (48 atoms, 45 k-points, bands at 17 k-points) on 16 vCPUs (AMD EPYC), summing to 16 min.", "Together these used 20 vCPU-hours.", "These runs were for 6 cuts of its faces together."]}}